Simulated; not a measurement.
{"formula": "Ba2AuGa3Sn4", "space_group": "P-4m2", "property": "orbital make-up of the electronic states", "method": {"name": "r²SCAN, with Löwdin's projections of the states", "program": "our DFT code", "known_error": "In our tests on 61 crystals, our DFT code and VASP agreed within 0.05 eV on a centre and 1 point on a share nine times in ten, but another choice of orbitals often changes a share by 10 to 60% of itself, and typically moves a centre by 0.1 eV, or by 0.3 for an early metal's d and 0.7 for a metal's p."}, "notes": ["Our DFT code projects the states on free atoms' orbitals, made orthogonal by Löwdin's method, and our own script averages over energy, so counts and shares are approximate.", "A shell's centre is the mean energy of the middle 80% of its filled states, over all its element's atoms, and its marks are the means around their 10% and 90% points. Its count includes its share of the bonds, so a formally empty shell has one too.", "Energies are from the Fermi level, and states are counted down to −12 eV, or −17 for Ba 5p, Ga 4s, Ga 4p, Sn 5s and Sn 5p. A shell may have gaps between its marks, so its centre is a mean and needn't be a level. Weight in a distant band can pull a mark far out, and the centre too.", "Densities of states are of both spins, and are converged to about 5%, except beside narrow peaks and in dips. Those at the Fermi level are averaged over about 0.1 eV, so beside a steep edge they take in its tail.", "The rest of the states lies in shells that aren't named, such as most elements' outer s, or in no orbital, as between the atoms. Most metals' empty p shells aren't projected on, so their neighbours' counts and shares take in part of that weight.", "The empty d shell of Ba is projected on for the shares, and not for the counts.", "The d shell of Ba is wide enough to take in part of the neighbours' states, so its weight at the Fermi level can be too high.", "These states are calculated without spin–orbit coupling, which would split Au 5d, Ba 5p and Sn 5p.", "The remaining notes are on the crystal's structure and ground state.", "r²SCAN puts grey tin, the reference for Sn, about 0.1 eV per atom too far below white tin, the metal (against the real difference in Mehl et al., arXiv:2010.07168). So a metal's formation energy can be about 0.1 eV too high for each Sn atom, as our fit to measured intermetallics also finds, with a wide scatter. That changes its energy above the hull only where elemental Sn is a competing phase."], "values": {"filled_shells": {"Ba 5p": {"electrons_per_atom": 6.0, "centre_eV": -14.17, "lower_mark_eV": -14.3, "upper_mark_eV": -13.7}, "Au 5d": {"electrons_per_atom": 9.7, "centre_eV": -4.7, "lower_mark_eV": -5.4, "upper_mark_eV": -3.5}, "Ga 4s": {"electrons_per_atom": 1.3, "centre_eV": -6.51, "lower_mark_eV": -9.7, "upper_mark_eV": -2.3}, "Ga 4p": {"electrons_per_atom": 2.3, "centre_eV": -3.62, "lower_mark_eV": -8.8, "upper_mark_eV": -0.8}, "Sn 5s": {"electrons_per_atom": 1.4, "centre_eV": -7.39, "lower_mark_eV": -9.8, "upper_mark_eV": -2.4}, "Sn 5p": {"electrons_per_atom": 2.9, "centre_eV": -3.02, "lower_mark_eV": -7.4, "upper_mark_eV": -0.6}}, "states_at_the_fermi_level_per_eV_per_atom": 0.3, "mean_states_per_eV_per_atom_in_ranges_from_the_fermi_level": {"−1.5 to 0 eV": 0.4, "−0.3 to 0 eV": 0.35, "0 to 0.3 eV": 0.3, "0 to 1.5 eV": 0.42}, "shares_at_the_fermi_level_percent": {"Sn 5p": 42, "Ga 4p": 19, "Ba 5d": 15, "Ga 4s": 8, "Sn 5s": 7, "Au 5d": 2, "the rest": 8}, "states_at_the_fermi_level_per_eV_per_atom_of_its_element": {"Ba 5d": 0.22, "Au 5d": 0.069, "Ga 4s": 0.078, "Ga 4p": 0.19, "Sn 5s": 0.049, "Sn 5p": 0.32}}, "structure": {"cell": {"a": 5.002, "c": 10.79}, "sites": [["Ba", "2g", 0, 0.5, 0.2374], ["Au", "1a", 0, 0, 0], ["Ga", "1b", 0.5, 0.5, 0], ["Ga", "2g", 0, 0.5, 0.6258], ["Sn", "1c", 0.5, 0.5, 0.5], ["Sn", "1d", 0, 0, 0.5], ["Sn", "2g", 0, 0.5, 0.8776]], "relaxed_in": "r²SCAN", "starting_structure": "a calculated one from the Alexandria database"}, "ground_state": {"method": "r²SCAN", "program": "our DFT code", "energy_above_hull_meV_per_atom": 39, "magnetic_order": "none"}, "notes_on_the_results": {"notes": ["Within 1.5 eV of the Fermi level the density of states, per eV and atom and averaged over about 0.1 eV, is highest (0.61) at +1.20 eV. Within 1.5 eV of the Fermi level it is lowest (0.24) at +0.25 eV."]}, "run_times": {"this_property": ["Our DFT code, r²SCAN single point with density of states, 2 runs (10 atoms, 196 k-points, 1,014-point k-mesh for the density of states): 30 to 39 s each on 16 vCPUs (AMD EPYC).", "Of these, the runs added for the analysis of the shells (methods run: r²SCAN) used 10 vCPU-minutes.", "Of these, the runs added for the analysis of the Fermi level (methods run: r²SCAN) used 8.0 vCPU-minutes.", "A calculation may also rest on runs that weren't added for it."]}}